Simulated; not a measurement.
{"formula": "LiBa2PtO6", "space_group": "Fm-3m", "property": "effective masses", "method": {"name": "r²SCAN without spin–orbit coupling or phonons, as the bare bands' conductivity masses, averaged over each edge's carriers at 300 K", "program": "The DFT code and BoltzTraP2 26.3.1", "known_error": "We have no test on magnets, whose masses depend strongly on the functional."}, "notes": ["The distance to the next band is the least at one k-point, among the states within 0.1 eV of the edge.", "The masses are averaged over magnetic domains.", "Spin–orbit coupling on its heavy atoms can change the masses markedly.", "The moments are held in their order, which a real crystal may have lost at 300 K. Another order, even of nearly the same energy, can halve or double a heavy mass.", "The remaining notes are on the crystal's structure and ground state.", "The ground state's two gaps alone don't show whether spin–orbit coupling has inverted the bands.", "The magnetic orders were compared without spin–orbit coupling, which is strong on Pt, and can change which is lowest.", "r²SCAN can choose the wrong magnetic order, or give one to a crystal that really has none."], "caution": "Some of these results are doubtful; see the notes after them.", "values": {"electron_mass_mₑ": 0.96, "electron_density_of_states_mass_mₑ": 0.87, "effective_density_of_conduction_states_at_300_K_per_cm3": 2e+19, "distance_to_the_next_conduction_band_of_its_spin_eV": 0.45, "hole_mass_mₑ": 2.7, "hole_density_of_states_mass_mₑ": 4.5, "effective_density_of_valence_states_at_300_K_per_cm3": 2.4e+20, "distance_to_the_next_valence_band_of_its_spin_eV": 0.08}, "structure": {"cell": {"a": 8.112}, "sites": [["Li", "4a", 0, 0, 0], ["Ba", "8c", 0.25, 0.25, 0.25], ["Pt", "4b", 0.5, 0.5, 0.5], ["O", "24e", 0.2627, 0, 0]], "relaxed_in": "r²SCAN", "starting_structure": "a calculated one from the Alexandria database"}, "ground_state": {"method": "r²SCAN", "program": "dft", "energy_above_hull_meV_per_atom": 16, "magnetic_order": "antiferromagnetic"}, "notes_on_the_results": {"notes": ["The gap of these bands, 0.11 eV, is well under HSE06's, 0.74, but HSE06 can overstate the gaps of such compounds, so either may be the nearer.", "The real crystal may be a metal, without these band edges.", "The magnetic cell is twice as large as the crystal's primitive cell. That folds the bands, so the next band can be the same one, brought from another wavevector.", "The remaining notes are on the crystal's structure and ground state.", "In its magnetic order, a distortion strains the crystal by up to 0.3%, which is averaged out in the structure that is given.", "Without a U, the gap in r²SCAN of a compound with moments on an open d shell can be several times too narrow."]}, "run_times": {"this_property": ["r²SCAN single point with band energies, 6 runs (20 atoms, 150 k-points, spin-polarised): from 8 s (bands at 30 k-points) to 33 s (bands at 320 k-points) on 16 vCPUs, summing to 2.3 min.", "BoltzTraP2, band interpolation and Boltzmann transport (20 atoms, 18 bands, 218 irreducible k-points): 6 s on 4 vCPUs (AMD EPYC).", "Together these used 38 vCPU-minutes."]}}